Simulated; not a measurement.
{"formula": "Na3Np4O12", "space_group": "C2/c", "property": "band gap", "method": {"name": "HSE06, without phonons or spin–orbit coupling", "program": "dft", "known_error": "We have no test on such magnets, and in our tests on four magnetic dioxides of actinides HSE06 missed the measured gap by 0.3 eV on average."}, "notes": ["Spin–orbit coupling, which is left out, splits a partly filled f shell, and may change this gap markedly.", "Coordinates of k are in the reciprocal axes of the conventional cell.", "The remaining notes are on the crystal's structure and ground state.", "A partly filled 5f shell has several states in r²SCAN, and a calculation can end in one that is up to 0.1 eV per atom above the lowest, with another gap and another ranking of the magnetic orders. An order of the 5f electrons can distort a crystal far more here than it really does: in our tests it strained a cubic one by 3.5%.", "The ground state's moments on neptunium are the spins alone, without the orbital moments that spin–orbit coupling brings. The real moments on neptunium, and their order, may be quite different, or they may vanish.", "r²SCAN puts the filled 5f levels of neptunium too high and the empty ones too low, so the real gap may be much wider than r²SCAN's, as it was by 1.5 to 2 eV in our tests of three dioxides.", "r²SCAN can choose the wrong magnetic order, or give one to a crystal that really has none."], "caution": "The crystal's structure or ground state is in some doubt; see the notes after the results.", "values": {"band_gap_eV": 2.8, "gap_type": "direct", "valence_top_at": "zone-boundary point k = (1, 0, 0)", "conduction_bottom_at": "zone-boundary point k = (1, 0, 0)", "least_direct_gap_eV": 2.8, "band_gap_with_spin_orbit_eV": null}, "structure": {"cell": {"a": 11.782, "b": 8.281, "c": 11.572, "beta": 90.45}, "sites": [["Na", "4c", 0.25, 0.25, 0], ["Na", "4d", 0.25, 0.25, 0.5], ["Na", "4e", 0, 0.2473, 0.25], ["Np", "4a", 0, 0, 0], ["Np", "4b", 0, 0.5, 0], ["Np", "8f", 0.2483, 0.0039, 0.7506], ["O", "8f", 0.0474, 0.2332, 0.9983], ["O", "8f", 0.0909, 0.4502, 0.3651], ["O", "8f", 0.0923, 0.0474, 0.3623], ["O", "8f", 0.1558, 0.0501, 0.6073], ["O", "8f", 0.1594, 0.461, 0.606], ["O", "8f", 0.2423, 0.246, 0.2094]], "relaxed_in": "r²SCAN", "starting_structure": "a calculated one from the Alexandria database"}, "ground_state": {"method": "r²SCAN", "program": "dft", "energy_above_hull_meV_per_atom": 55, "band_gap_eV": 0.96, "band_gap_with_spin_orbit_eV": 0.64, "magnetic_order": "antiferromagnetic"}, "notes_on_the_results": {"notes": ["HSE06 with spin–orbit coupling isn't set up here for magnets. The change that the coupling makes in r²SCAN would leave a gap of 2.48 eV, but what it does to this partly filled shell there needn't hold in HSE06.", "The remaining notes are on the crystal's structure and ground state.", "The crystal's relaxation began in space group Im-3 with 19 atoms in the primitive cell, and didn't keep that symmetry.", "Against the structure on which the magnetic orders were first compared, the lowest one's relaxation strains the crystal by up to 1.5% and shifts atoms by up to 0.20 Å.", "The ground state's band edges weren't searched for again with spin–orbit coupling, so its gap with that may be too wide."]}, "run_times": {"this_property": ["HSE06 single point with band energies, with its SCF unconverged (38 atoms, 16 k-points, bands at 5 k-points, spin-polarised): 4.5 min on 32 vCPUs (Intel Xeon).", "HSE06 single point with band energies, 2 runs (38 atoms, 16 k-points, spin-polarised): 39 min (bands at 5 k-points) and 44 min (bands at 6 k-points) on 32 vCPUs (Intel Xeon).", "PBEsol+U single point, 2 runs (38 atoms, 4 k-points, spin-polarised): 77 s to 9.9 min each on 4 vCPUs (Intel Xeon).", "PBEsol+U search for the lowest filling of the orbitals (38 atoms, 4 k-points, spin-polarised, light settings): 15 min on 4 vCPUs (Intel Xeon).", "Together these used 48 vCPU-hours."]}}